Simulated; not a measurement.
{"formula": "Ba2Zn4GaSn3", "space_group": "P-4m2", "property": "plasma frequency and Fermi velocity", "method": {"name": "r²SCAN", "program": "The DFT code and BoltzTraP2 26.3.1", "known_error": "In our tests on 28 metals, its plasma frequencies missed the measured ones by 13% in the median and were mostly too high, most of all in the magnets Fe and FeSn, at 1.7 and 2.6 times the measured."}, "notes": ["BoltzTraP2 interpolated the bands from 1350 irreducible k-points. The sums over the Fermi surface are at 300 K, without spin–orbit coupling. The plasma frequency is Drude's, unscreened. All electrons are taken to have one mean free path λ, which isn't calculated. Correlations that make electrons heavier are left out."], "values": {"plasma_frequency_eV": 3.77, "rms_fermi_velocity_1e5_m_per_s": 6.92, "resistivity_times_mean_free_path_1e-16_ohm_m2": 26.8, "lowest_plasma_frequency_eV": 2.0, "highest_plasma_frequency_eV": 4.4, "resistivity_times_mean_free_path_along_best_axis_1e-16_ohm_m2": 20.7, "resistivity_times_mean_free_path_along_worst_axis_1e-16_ohm_m2": 65.3}, "structure": {"cell": {"a": 4.669, "c": 11.311}, "sites": [["Ba", "2g", 0, 0.5, 0.2473], ["Zn", "1a", 0, 0, 0], ["Zn", "1b", 0.5, 0.5, 0], ["Zn", "2g", 0, 0.5, 0.6287], ["Ga", "1c", 0.5, 0.5, 0.5], ["Sn", "1d", 0, 0, 0.5], ["Sn", "2g", 0, 0.5, 0.8692]], "relaxed_in": "r²SCAN", "starting_structure": "a calculated one from the Alexandria database"}, "ground_state": {"method": "r²SCAN", "program": "dft", "energy_above_hull_meV_per_atom": 13, "magnetic_order": "none"}, "notes_on_the_results": {"notes": ["The plasma frequency is 4.40 eV in the ab plane and 2.00 along c, with a root mean square of 3.77. On their own k-mesh, these sums have 0.28 states per eV and atom at the Fermi level.", "The resistivity times λ is 20.7 × 10⁻¹⁶ Ω m² in the ab plane and 65.3 along c, with a harmonic mean of 26.8."]}, "run_times": {"this_property": ["r²SCAN single point with band energies (10 atoms, 196 k-points, bands at 40 k-points): 25 s on 4 vCPUs (AMD EPYC).", "r²SCAN single point with band energies, 8 runs (10 atoms, 196 k-points): from 14 s (bands at 92 k-points) to 68 s (bands at 1,350 k-points) on 16 vCPUs (AMD EPYC), summing to 4.4 min.", "BoltzTraP2, band interpolation and Boltzmann transport, 5 runs (10 atoms, 5 bands): from 4 s (40 irreducible k-points) to 19 s (1,350 irreducible k-points) on 4 vCPUs (AMD EPYC), summing to 39 s.", "Together these used 74 vCPU-minutes."]}}